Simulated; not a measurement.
{"formula": "Zn4Si2O7(OH)2·H2O", "space_group": "Imm2", "property": "relaxed structure and ground state", "method": {"name": "revPBE+D3", "program": "dft", "in_general": "The crystal is relaxed with density functional theory in a plane-wave PAW code, using revPBE+D3, with spin. That is revPBE, a GGA functional, with the D3(BJ) correction for dispersion forces. DFT starts from a learned potential's guess (PET-MAD or PET-OMat) where that lies near the starting structure, and from the starting structure too where the guess goes far. A few collinear magnetic orders are tried wherever a moment survives, and the relaxation keeps the starting symmetry unless such an order lowers it. All this is at 0 K, for perfectly ordered crystals, without zero-point energy, spin–orbit coupling or a Hubbard U."}, "notes": ["Its formula, as written here, counts as 2 formula units."], "values": {"volume_Å3_per_atom": 11.74, "density_g_per_cm3": 3.41, "formation_energy_eV_per_atom": -1.626, "band_gap_eV": 3.37, "least_direct_gap_eV": 3.54, "magnetic_order": "none"}, "structure": {"cell": {"a": 8.466, "b": 10.823, "c": 5.124}, "sites": [["Zn", "8e", 0.2044, 0.1609, 0], ["H", "4c", 0.3798, 0, 0.1775], ["H", "4c", 0.4113, 0, 0.6513], ["Si", "4d", 0, 0.1455, 0.5071], ["O", "2a", 0, 0, 0.5992], ["O", "2b", 0, 0.5, 0.0293], ["O", "4c", 0.3095, 0, 0.027], ["O", "4d", 0, 0.1631, 0.1905], ["O", "8e", 0.161, 0.2049, 0.6332]], "relaxed_in": "revPBE+D3", "starting_structure": "a measured one from the Crystallography Open Database", "before_relaxation": {"space_group": "Imm2", "cell": {"a": 8.367, "b": 10.73, "c": 5.115}, "sites": [["Zn", "8e", 0.2047, 0.1613, 0], ["H", "4c", 0.374, 0, 0.1904], ["H", "4c", 0.4256, 0, 0.6432], ["Si", "4d", 0, 0.1465, 0.5076], ["O", "2a", 0, 0, 0.5912], ["O", "2b", 0, 0.5, 0.0195], ["O", "4c", 0.305, 0, 0.041], ["O", "4d", 0, 0.1669, 0.1938], ["O", "8e", 0.1602, 0.2055, 0.6362]]}}, "measured": ["Measured at an unlisted temperature: a = 8.367 Å, b = 10.730 Å and c = 5.115 Å (Zeitschrift für Kristallographie, 1977; COD 9008269). The relaxed volume is 2.2% larger. In the measured cell, the relaxed fractional coordinates put every atom but H within 0.08 Å of its measured place, and every H within 0.13 Å. A measured place of H is often rough, above all where it was found with X-rays, which hardly see H and put it too near the atom that it is bonded to."], "notes_on_the_results": {"notes": ["Relaxed Zn₄Si₂O₇(OH)₂·H₂O (its formula unit is taken as Zn₂H₂SiO₅): space group Imm2, 20 atoms in the primitive cell, 11.74 Å³ per atom, 3.41 g/cm³", "Neighbours: Zn has 4 O (1 at 1.96, 2 at 1.97 and 1 at 1.99 Å) [ZnO₄ tetrahedron, angles 105 to 112°]. H1 and H2 have 1 O at 0.97 to 0.98 Å, and face 1 O at 2.07 to 2.11 Å (O–H···O 154 to 172°). Si has 4 O (1 at 1.63 and 3 at 1.64 Å) [SiO₄ tetrahedron, angles 105 to 113°]. O1 has 2 Si at 1.64 Å (147° apart). O2 has 2 H at 0.98 Å (100° apart). O3 has 1 H at 0.97 Å and 2 Zn at 1.96 Å (Zn–O–Zn 125°). O4 and O5 have 1 Si at 1.63 to 1.64 Å and 2 Zn at 1.97 to 1.99 Å. The shortest Zn–Si distance is 3.07 Å, Si–Si 3.15 Å and Zn–Zn 3.30 Å.", "Formation energy: −1.626 eV per atom, from hcp Zn (space group P6_3/mmc), H₂ molecules, Si (space group Fd-3m) and O₂ molecules.", "Magnetism: no moments survive from a start with parallel spins.", "Band gap (revPBE+D3): 3.37 eV, indirect, from a point near k = (0, 0.83, 0.42) to Γ. The least direct gap is 3.54 eV, at Γ. Here k is in the reciprocal axes of the conventional cell."]}, "run_times": {"this_calculation": ["revPBE+D3 single point (20 atoms, 45 k-points, spin-polarised): 23 s on 4 vCPUs (AMD EPYC).", "revPBE+D3 relaxation (20 atoms, 45 k-points, 12 steps): 2.2 min on 4 vCPUs (Intel Xeon).", "revPBE+D3 relaxation (20 atoms, 192 k-points, 2 steps): 9 s on 16 vCPUs (AMD EPYC).", "revPBE+D3 single point with band energies, 2 runs (20 atoms, 45 k-points): 9 s (bands at 14 k-points) and 19 s (bands at 55 k-points) on 4 vCPUs (AMD EPYC).", "s-dftd3, D3 dispersion energies at several volumes (20 atoms): 1 s on 4 vCPUs (Intel Xeon).", "Together these used 15 vCPU-minutes."]}}